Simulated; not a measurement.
{"formula": "Ag2CoCl4", "space_group": "I-42m", "property": "orbital make-up of the electronic states", "method": {"name": "r²SCAN+U+rVV10 (U = 2.3 eV on Co), with Löwdin's projections of the states", "program": "our DFT code", "known_error": "In our tests on eleven compounds of Cr to Ni, VASP's U, which acts on other orbitals than our DFT code's, gave the d states 1 to 9 points more of the valence edge, in one made the lowest empty state another band's, and moved the d states' centre up by up to 0.4 eV and the anion's p down by up to 0.6 in the five where those were compared, while another choice of orbitals often changes a share by 10 to 60% of itself."}, "notes": ["Our DFT code projects the states on free atoms' orbitals, made orthogonal by Löwdin's method, and our own script averages over energy, so counts and shares are approximate.", "A shell's centre is the mean energy of the middle 80% of its filled states, over all its element's atoms, and its marks are the means around their 10% and 90% points. Its count includes its share of the bonds, so a formally empty shell has one too.", "Energies are from the valence-band top, and states are counted down to −12 eV, or −17 for Cl 3p. A shell may have gaps between its marks, so its centre is a mean and needn't be a level. Weight in a distant band can pull a mark far out, and the centre too.", "The U lowers the filled states of the shell that it acts on and raises the empty ones, so these figures depend on its size.", "The shares of the highest filled and the lowest empty state are means over any states that are degenerate with them. Those within 0.3 eV can differ, since a flatter band nearby can outweigh that state.", "The rest of the states lies in shells that aren't named, such as most elements' outer s, or in no orbital, as between the atoms. Most metals' empty p shells aren't projected on, so their neighbours' counts and shares take in part of that weight.", "The remaining notes are on the crystal's structure and ground state.", "In our tests on five chlorides and bromides, the gap in r²SCAN with a U was up to 1.5 eV too narrow.", "r²SCAN+U+rVV10 can choose the wrong magnetic order, or give one to a crystal that really has none."], "caution": "The crystal's structure or ground state is in some doubt; see the notes after the results.", "structure": {"cell": {"a": 6.568, "c": 7.856}, "sites": [["Ag", "4d", 0, 0.5, 0.25], ["Co", "2a", 0, 0, 0], ["Cl", "8i", 0.23, 0.23, 0.1061]], "relaxed_in": "r²SCAN+U+rVV10 (U = 2.3 eV on Co)", "starting_structure": "a calculated one, made by putting other elements into a structure from the Materials Project or the Crystallography Open Database and relaxing it with the learned potential PET-OMat"}, "values": {"filled_shells": {"Ag 4d": {"electrons_per_atom": 9.9, "centre_eV": -1.83, "lower_mark_eV": -3.6, "upper_mark_eV": -0.5}, "Co 3d": {"electrons_per_atom": 7.2, "centre_eV": -3.8, "lower_mark_eV": -5.6, "upper_mark_eV": -1.5}, "Cl 3p": {"electrons_per_atom": 5.6, "centre_eV": -3.0, "lower_mark_eV": -4.8, "upper_mark_eV": -0.7}}, "shares_within_0.3_eV_of_the_valence_band_top_percent": {"Ag 4d": 50, "Cl 3p": 45, "Co 3d": 3, "the rest": 1}, "shares_within_0.3_eV_of_the_conduction_band_bottom_percent": {"Co 3d": 88, "Cl 3p": 7, "the rest": 4}, "shares_of_the_highest_filled_state_percent": {"Ag 4d": 50, "Cl 3p": 49, "the rest": 1}, "shares_of_the_lowest_empty_state_percent": {"Co 3d": 90, "Cl 3p": 6, "the rest": 4}, "other_spins_edge_below_the_valence_band_top_eV": 0.04, "other_spins_edge_above_the_conduction_band_bottom_eV": 0.04, "top_and_bottom_have_opposite_spins": false}, "ground_state": {"method": "r²SCAN+U+rVV10", "program": "our DFT code", "energy_above_hull_meV_per_atom": 75, "magnetic_order": "ferromagnetic", "kind_of_order_is_decided_in_this_method": false}, "notes_on_the_results": {"notes": ["The remaining notes are on the crystal's structure and ground state.", "The crystal's relaxation moved far from the starting structure.", "The magnetic order is undecided, since the lowest states are too close to rank with confidence.", "The gap depends on the order: in r²SCAN+U+rVV10 and on the same k-points, another state, with opposed spins and no net moment, has a gap that is 0.06 eV wider.", "The electrons with a U may settle in several states, and this is the lowest that a search found in this cell."]}, "run_times": {"this_property": ["Our DFT code, r²SCAN+U+rVV10 single point with density of states (7 atoms, 6×6×6 k-mesh, 12×12×12 k-mesh for the density of states, spin-polarised): 50 s on 16 vCPUs (Intel Xeon)."]}}